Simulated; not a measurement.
{"formula": "NbAg2Au8", "space_group": "C2/m", "property": "optical response and colour of a metal", "method": {"name": "r²SCAN", "program": "dft", "known_error": "In our tests on 21 metals, its reflectance near 633 nm missed the measured one by 4 percentage points in the median, but by 19 to 28 in copper, TiN and AuAl₂, and in an earlier test by 38 in VN."}, "notes": ["The spectrum is that of independent particles, without local fields or spin–orbit coupling. The free electrons' damping isn't calculated, but taken as 0.1 eV. The transitions between bands are smeared by 0.1 eV, and their lifetimes, which would smooth peaks and dips, are left out.", "A reflectance is a flat surface's at normal incidence, and the colour is that of its mirror reflection in daylight. They and ε are means over polarisations. The film is free-standing and has that mean ε, and the sunlight is AM1.5G. The sphere is far smaller than the wavelength, and a value for a range is a mean over photon energy.", "r²SCAN puts the filled d bands of Au too high, so any transitions from them begin too low, in a true metal by some tenths of an eV.", "The lowest plasmon is taken as the first energy at which ε₁ rises through zero with an ε₂ under 2, or under 5 if that zero is sharp."], "structure": {"cell": {"a": 14.781, "b": 4.1, "c": 6.594, "beta": 106.45}, "sites": [["Nb", "2a", 0, 0, 0], ["Ag", "4i", 0.2744, 0, 0.3646], ["Au", "4i", 0.0909, 0, 0.4468], ["Au", "4i", 0.1793, 0, 0.9092], ["Au", "4i", 0.3651, 0, 0.8188], ["Au", "4i", 0.455, 0, 0.2666]], "relaxed_in": "r²SCAN", "starting_structure": "a calculated one from the Alexandria database"}, "values": {"unscreened_plasma_energy_of_free_electrons_eV": 2.77, "least_unscreened_plasma_energy_over_polarisations_eV": 2.16, "polarisation_of_plasmon_and_onset": "in the direction in which the crystal conducts best", "lowest_plasmon_eV": null, "interband_onset_eV": null, "reflectance_percent": {"450 nm": 66, "550 nm": 68, "633 nm": 63, "650 nm": 63}, "permittivity_at_633_nm": {"ε1": 0.04, "ε2": 36}, "interband_ε2": {"0.5 eV": 49, "0.75 eV": 42, "1 eV": 44, "1.25 eV": 41, "1.5 eV": 42, "2 eV": 36, "3 eV": 12, "5 eV": 5.7}, "colour_CIELAB": {"L*": 85, "a*": -3, "b*": 1, "C*": 3}, "sunlight_absorbed_by_an_opaque_piece_percent": 37, "daylight_through_a_10_nm_film_percent": 12, "width_of_hyperbolic_range_eV": 0.0, "absorption_of_a_small_sphere_in_water_um2_per_um3": {"400 to 700 nm": 12, "700 to 1350 nm": 3.1}, "mean_interband_ε2_from_800_to_2500_nm": 43}, "ground_state": {"method": "r²SCAN", "program": "dft", "energy_above_hull_meV_per_atom": 34, "magnetic_order": "none"}, "notes_on_the_results": {"notes": ["The free electrons' plasma energy is 2.77 eV (3.2 along b, 2.9 at 4° from a and 2.2 nearly perpendicular to the ab plane). The plasmon is given for light polarised in the direction in which the crystal conducts best. That polarisation's ε₁ first rises through zero at 0.52 eV, but with an ε₂ of 59 that is too damped to count as a plasmon. That polarisation has no plasmon up to 23 eV.", "For light polarised in the direction in which the crystal conducts best, the ε₂ of the transitions between bands is already over 1 at 0.3 eV, the lowest energy that is looked at, so no onset is given.", "At 633 nm, by axis, ε is −6.7 + 33i along b, −1.5 + 39i at 52° from a and 8.3 + 37i at 36° from c. Depending on the polarisation, the reflectance runs from 60 to 65%, a contrast of 5 points.", "The absorption of a small sphere of it in water has no strong, clear peak between 0.5 and 5 eV, but rises to 91 μm² per μm³ by 5 eV. The sphere's plasmon needs ε₁ near −3.5 and a small ε₂.", "From 1.54 eV to 2.09 eV, ε₁ is negative for one polarisation and positive for another, and that is the widest of several such stretches. But to count as hyperbolic it has to be larger in size than ε₂ in both, and no such range is 0.05 eV wide. Within that stretch it comes nearest at 1.98 eV, where ε is −7.1 + 32i along b and 8.0 + 38i at 36° from a."]}, "run_times": {"this_property": ["r²SCAN single point with independent-particle optics (11 atoms, 360 k-points, 180-point k-mesh for the optics, 165 bands, k·p interpolation between the k-points): 43 s on 16 vCPUs (AMD EPYC)."]}}